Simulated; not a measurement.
{"formula": "Ba2Mo3As3", "space_group": "P-6m2", "property": "optical response and colour of a metal", "method": {"name": "r²SCAN", "program": "dft", "known_error": "In our tests on 21 metals, its reflectance near 633 nm missed the measured one by 4 percentage points in the median, but by 19 to 28 in copper, TiN and AuAl₂, and in an earlier test by 38 in VN."}, "notes": ["The spectrum is that of independent particles, without local fields or spin–orbit coupling. The free electrons' damping isn't calculated, but taken as 0.1 eV. The transitions between bands are smeared by 0.1 eV, and their lifetimes, which would smooth peaks and dips, are left out.", "A reflectance is a flat surface's at normal incidence, and the colour is that of its mirror reflection in daylight. They and ε are means over polarisations. The film is free-standing and has that mean ε, and the sunlight is AM1.5G. The sphere is far smaller than the wavelength, and a value for a range is a mean over photon energy.", "The lowest plasmon is taken as the first energy at which ε₁ rises through zero with an ε₂ under 2, or under 5 if that zero is sharp. The strongest peak of energy loss can lie far higher. Over 8 eV ε₁ often grazes zero, so the plasmon can be many eV wide, and another zero could have counted. Its energy hasn't been tested against measurement."], "values": {"unscreened_plasma_energy_of_free_electrons_eV": 1.74, "least_unscreened_plasma_energy_over_polarisations_eV": 0.92, "polarisation_of_plasmon_and_onset": "along c", "lowest_plasmon_eV": 12.16, "interband_onset_eV": 0.49, "reflectance_percent": {"450 nm": 46, "550 nm": 45, "633 nm": 43, "650 nm": 43}, "permittivity_at_633_nm": {"ε1": 15, "ε2": 13}, "interband_ε2": {"0.5 eV": 8.7, "0.75 eV": 5.6, "1 eV": 6.7, "1.25 eV": 7.2, "1.5 eV": 8.6, "2 eV": 13, "3 eV": 17, "5 eV": 12}, "colour_CIELAB": {"L*": 72, "a*": 0, "b*": -2, "C*": 2}, "sunlight_absorbed_by_an_opaque_piece_percent": 58, "daylight_through_a_10_nm_film_percent": 27, "width_of_hyperbolic_range_eV": 0.22, "absorption_of_a_small_sphere_in_water_um2_per_um3": {"400 to 700 nm": 8.4, "700 to 1350 nm": 2.4}, "mean_interband_ε2_from_800_to_2500_nm": 6.9}, "structure": {"cell": {"a": 9.979, "c": 4.508}, "sites": [["Ba", "1a", 0, 0, 0], ["Ba", "3k", 0.2051, 0.7949, 0.5], ["Mo", "3j", 0.7571, 0.2429, 0], ["Mo", "3k", 0.5783, 0.4217, 0.5], ["As", "3j", 0.4877, 0.5123, 0], ["As", "3k", 0.8476, 0.1524, 0.5]], "relaxed_in": "r²SCAN", "starting_structure": "a guess, made by putting other elements into another crystal's structure, and relaxing or resizing it with learned potentials"}, "ground_state": {"method": "r²SCAN", "program": "dft", "energy_above_hull_meV_per_atom": 0, "magnetic_order": "none"}, "notes_on_the_results": {"notes": ["The free electrons' plasma energy is 1.74 eV (0.9 across c and 2.7 along c). The plasmon is given for light polarised along c, where the crystal conducts best. That polarisation's ε₁ first rises through zero at 0.59 eV, but with an ε₂ of 4.6 that is too damped to count as a plasmon. With such a loss a zero counts only if its width is under a fifth of its energy, and this one's width is 0.12 eV, which depends on the assumed damping. The lowest zero that is sharp, or has little loss, is the plasmon at 12.16 eV.", "Up to 8 eV, the mean ε₂ of the transitions between bands has local peaks of 10 at 0.4 eV and 18 at 2.8 eV. For light polarised along c, the ε₂ of the transitions between bands first reaches 1 at 0.49 eV. A clear window, in which it stays under 1 just above the plasmon, is looked for only where the plasmon lies under 5 eV.", "At 633 nm, depending on the polarisation, it reflects 42% across c and 45% along c, a contrast of 3 points.", "Between 0.5 and 5 eV, a small sphere of it in water absorbs with its most prominent peak at 0.56 eV, where its cross-section for each volume is 4.8 μm² per μm³ and ε is −2.8 + 5.2i for the polarisation that absorbs most. By 5 eV that cross-section has risen further, to 42. The sphere's plasmon needs ε₁ near −3.5 and a small ε₂.", "From 0.3 eV, the lowest energy that is looked at, to 0.52 eV the crystal is hyperbolic: ε₁ is negative for one polarisation and positive for another, and in both larger in size than ε₂. The loss matters least at 0.30 eV, where ε is 23 + 11i across c and −55 + 25i along c. Its upper end is set by the negative ε₁, and just beyond it ε is −5.5 + 5.8i along c."]}, "run_times": {"this_property": ["r²SCAN single point with independent-particle optics (16 atoms, 250 k-points, 266 bands, k·p interpolation between the k-points): 4.0 min on 4 vCPUs (AMD EPYC)."]}}